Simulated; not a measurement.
{"formula": "Ba3Fe2TiO9", "space_group": "P6_3mc", "property": "band gap", "method": {"name": "HSE06, without phonons or spin–orbit coupling", "program": "dft", "known_error": "In our tests on 44 magnetic insulators of 3d metals, HSE06 missed the measured gap, mostly an edge of absorption, by 0.7 eV on average, and was usually too wide."}, "notes": ["The remaining notes are on the crystal's structure and ground state.", "r²SCAN+U can choose the wrong magnetic order, or give one to a crystal that really has none."], "structure": {"cell": {"a": 5.699, "c": 13.914}, "sites": [["Ba", "2a", 0, 0, 0], ["Ba", "2b", "1/3", "2/3", 0.1519], ["Ba", "2b", "1/3", "2/3", 0.8338], ["Fe", "2a", 0, 0, 0.247], ["Fe", "2b", "1/3", "2/3", 0.5906], ["Ti", "2b", "1/3", "2/3", 0.3972], ["O", "6c", 0.1672, 0.8328, 0.3314], ["O", "6c", 0.1723, 0.8277, 0.6662], ["O", "6c", 0.48, 0.52, 0.5038]], "relaxed_in": "r²SCAN+U (U = 2.5 eV on Fe and 1.4 eV on Ti)", "starting_structure": "a calculated one from the Materials Project"}, "values": {"band_gap_eV": 1.91, "gap_type": "indirect", "valence_top_at": "Γ", "conduction_bottom_at": "L", "least_direct_gap_eV": 1.97, "least_direct_gap_at": "M", "sizes_of_the_largest_moments_within_atomic_spheres_μB": {"Fe": 4, "O": 0.11}}, "ground_state": {"method": "r²SCAN+U", "program": "dft", "energy_above_hull_meV_per_atom": 10, "band_gap_eV": 0.96, "magnetic_order": "antiferromagnetic"}, "run_times": {"this_property": ["HSE06 single point with band energies (30 atoms, 32 k-points, bands at 2 k-points, spin-polarised): 3.6 min on 16 vCPUs (AMD EPYC)."]}}